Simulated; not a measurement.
{"formula": "Ca2Pt8Si", "space_group": "Amm2", "property": "optical response and colour of a metal", "method": {"name": "r²SCAN", "program": "our DFT code", "known_error": "In our tests on 21 metals, its reflectance near 633 nm missed the measured one by 4 percentage points in the median, but by 19 to 28 in copper, TiN and AuAl₂, and in an earlier test by 38 in VN."}, "notes": ["The spectrum is that of independent particles, without local fields or spin–orbit coupling. The free electrons' damping isn't calculated, but taken as 0.1 eV. The transitions between bands are smeared by 0.1 eV, and their lifetimes, which would smooth peaks and dips, are left out.", "A reflectance is a flat surface's at normal incidence, and the colour is that of its mirror reflection in daylight. They and ε are means over polarisations. The film is free-standing and has that mean ε, and the sunlight is AM1.5G. The sphere is far smaller than the wavelength, and a value for a range is a mean over photon energy.", "The lowest plasmon is taken as the first energy at which ε₁ rises through zero with an ε₂ under 2, or under 5 if that zero is sharp."], "structure": {"cell": {"a": 4.231, "b": 17.446, "c": 5.41}, "sites": [["Ca", "4d", 0, 0.1209, 0], ["Pt", "2a", 0, 0, 0.4911], ["Pt", "2b", 0.5, 0, 0.8518], ["Pt", "4d", 0, 0.2008, 0.503], ["Pt", "4e", 0.5, 0.1106, 0.4983], ["Pt", "4e", 0.5, 0.2495, 0.2523], ["Si", "2b", 0.5, 0, 0.2635]], "relaxed_in": "r²SCAN", "starting_structure": "a calculated one, made by putting other elements into a structure from the Materials Project or the Crystallography Open Database and relaxing it with the learned potential PET-OMat"}, "values": {"unscreened_plasma_energy_of_free_electrons_eV": 3.65, "least_unscreened_plasma_energy_over_polarisations_eV": 3.03, "polarisation_of_plasmon_and_onset": "along a", "lowest_plasmon_eV": null, "interband_onset_eV": null, "reflectance_percent": {"450 nm": 57, "550 nm": 61, "633 nm": 63, "650 nm": 63}, "permittivity_at_633_nm": {"ε1": -7.9, "ε2": 24}, "interband_ε2": {"0.5 eV": 99, "0.75 eV": 56, "1 eV": 41, "1.25 eV": 37, "1.5 eV": 31, "2 eV": 23, "3 eV": 13, "5 eV": 5.4}, "plasmonic_quality_−ε1/ε2_at_633_nm": 0.33, "colour_CIELAB": {"L*": 83, "a*": 0, "b*": 4, "C*": 4}, "sunlight_absorbed_by_an_opaque_piece_percent": 36, "daylight_through_a_10_nm_film_percent": 21, "width_of_hyperbolic_range_eV": 0.0, "absorption_of_a_small_sphere_in_water_um2_per_um3": {"400 to 700 nm": 16, "700 to 1350 nm": 4.3}, "mean_interband_ε2_from_800_to_2500_nm": 48}, "ground_state": {"method": "r²SCAN", "program": "our DFT code", "energy_above_hull_meV_per_atom": 32, "magnetic_order": "none"}, "repeats": [{"of": "a metal's optical spectrum", "report": ["Where the record gives no value, any figure that this repeat has for it isn't a value either.", "Optical spectrum by independent particles, in VASP with r²SCAN, on the structure that r²SCAN relaxed in our DFT code, without local fields or spin–orbit coupling. It takes from our DFT code what the highest bands add to ε₁. The free electrons' damping isn't calculated, but taken as 0.1 eV. VASP smears the transitions by 0.25 eV, against 0.1 in our DFT code, so more of the lowest ones' absorption can show at 0.5 eV.", "The free electrons' plasma energy is 3.73 eV (4.4 along a, 3.0 along b and 3.7 along c). The plasmon is given for light polarised along a, where the crystal conducts best. That polarisation's ε₁ first rises through zero at 6.54 eV, but with an ε₂ of 3.4 that is too damped to count as a plasmon. With such a loss a zero counts only if its width is under a fifth of its energy, and this one's width is 4.24 eV. That polarisation has no plasmon up to 24 eV.", "The transitions between bands give a mean ε₂ of 91 at 0.5 eV, 44 at 1 eV, 23 at 2 eV, 12 at 3 eV and 5.5 at 5 eV. For light polarised along a, their ε₂ is already over 1 at 0.3 eV, the lowest energy that is looked at, so no onset is given.", "At 633 nm (1.96 eV) the mean ε is −7.1 + 24i, so that −ε₁/ε₂ is 0.30, and a flat surface reflects 62%, as a mean over polarisations. By axis it reflects 65% along a, 61% along b and 61% along c, a contrast of 5 points by the unrounded values.", "It reflects 57% at 450 nm, 61% at 550 nm and 63% at 650 nm. In daylight that is a lightness L* of 82, with a* = 0 (red is positive and green negative) and b* = 3 (yellow is positive and blue negative), for a chroma of 3.", "An opaque piece absorbs 36% of sunlight (AM1.5G), and a free film 10 nm thick, with its ε averaged over directions, would pass 21% of daylight.", "A sphere of it in water, far smaller than the wavelength, has a cross-section for absorption, in μm² for each μm³, of 16 from 400 to 700 nm and 4.2 from 700 to 1350 nm, as means over photon energy. It has no strong, clear peak between 0.5 and 5 eV, but rises to 84 by 5 eV. The sphere's plasmon needs ε₁ near −3.5 and a small ε₂.", "From 800 to 2500 nm the transitions between bands give a mean ε₂ of 49. Within that range their ε₂ is 91 at 0.5 eV, 60 at 0.75 eV, 44 at 1 eV, 36 at 1.25 eV and 31 at 1.5 eV.", "From 6.55 eV to 6.70 eV, ε₁ is negative for one polarisation and positive for another. But to count as hyperbolic it has to be larger in size than ε₂ in both, and no such range is 0.05 eV wide. Within that stretch it comes nearest at 6.63 eV, where ε is 0.13 + 3.4i along a, −0.13 + 3.5i along b and 0.07 + 3.9i along c.", "These values are from the mean of the spectra on several k-meshes, whose plasma energies are 3.6, 3.7 and 3.9 eV."]}], "notes_on_the_results": {"notes": ["The free electrons' plasma energy is 3.65 eV (4.3 along a, 3.0 along b and 3.4 along c). The plasmon is given for light polarised along a, where the crystal conducts best. That polarisation's ε₁ first rises through zero at 6.56 eV, but with an ε₂ of 3.2 that is too damped to count as a plasmon. With such a loss a zero counts only if its width is under a fifth of its energy, and this one's width is 2.89 eV. That polarisation has no plasmon up to 24 eV.", "For light polarised along a, the ε₂ of the transitions between bands is already over 1 at 0.3 eV, the lowest energy that is looked at, so no onset is given.", "At 633 nm, depending on the polarisation, it reflects 66% along a, 63% along b and 61% along c, a contrast of 5 points.", "The absorption of a small sphere of it in water has no strong, clear peak between 0.5 and 5 eV, but rises to 85 μm² per μm³ by 5 eV. The sphere's plasmon needs ε₁ near −3.5 and a small ε₂.", "From 6.55 eV to 6.73 eV, ε₁ is negative for one polarisation and positive for another, and that is the widest of several such stretches. But to count as hyperbolic it has to be larger in size than ε₂ in both, and no such range is 0.05 eV wide. Within that stretch it comes nearest at 6.66 eV, where ε is 0.23 + 3.3i along a, −0.23 + 3.4i along b and 0.13 + 3.8i along c."]}, "run_times": {"this_property": ["Our DFT code, r²SCAN single point with independent-particle optics (11 atoms, 320 k-points, 160-point k-mesh for the optics, 195 bands, k·p interpolation between the k-points): 3.1 min on 4 vCPUs (AMD EPYC)."]}}